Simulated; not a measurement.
{"formula": "Ba2Zn2P3", "space_group": "C2/m", "property": "Bader charges", "method": {"name": "r²SCAN+rVV10, with Bader's analysis of the density", "program": "our DFT code", "known_error": "In our tests on over 100 crystals, our DFT code's and VASP's mean charges of an element differed by 0.01 e in the median, and by about 0.3 e at most, in perchlorates, where our DFT code's match a calculation with all the electrons."}, "notes": ["Sites are numbered by element in the order of the structure's list, and are given only where an element's atoms differ by 0.05 e or more.", "A Bader charge is not an oxidation state: in a salt it's usually smaller, and in an alloy it also counts how the atoms share the space.", "Our own script averages the atoms' charges, and gives any maximum of the density on a bond between two like atoms of a non-metal or metalloid to those atoms."], "caution": "The crystal's structure or ground state is in some doubt; see the notes after the results.", "values": {"mean_charges_e": {"Ba": 1.31, "Zn": 0.55, "P": -1.25}, "charges_of_unlike_sites_e": {"Zn1": 0.59, "Zn2": 0.52, "P1": -1.26, "P2": -1.34, "P3": -1.14}, "mean_basin_volumes_Å3": {"Ba": 26.4, "Zn": 15.1, "P": 28.8}}, "structure": {"cell": {"a": 16.617, "b": 4.233, "c": 11.965, "beta": 126.43}, "sites": [["Ba", "4i", 0.1103, 0, 0.4504], ["Ba", "4i", 0.2297, 0, 0.8331], ["Zn", "4i", 0.0845, 0, 0.1393], ["Zn", "4i", 0.464, 0, 0.1814], ["P", "4i", 0.1006, 0, 0.949], ["P", "4i", 0.361, 0, 0.7257], ["P", "4i", 0.4372, 0, 0.3856]], "relaxed_in": "r²SCAN+rVV10", "starting_structure": "a calculated one, made by putting other elements into a structure from the Materials Project or the Crystallography Open Database and relaxing it with the learned potential PET-OMat"}, "ground_state": {"method": "r²SCAN+rVV10", "program": "our DFT code", "energy_above_hull_meV_per_atom": 29, "magnetic_order": "none"}, "notes_on_the_results": {"notes": ["The remaining notes are on the crystal's structure and ground state.", "In r²SCAN+rVV10, a gap as narrow as this crystal's is often half the real one, or less."]}, "run_times": {"this_property": ["Our DFT code, r²SCAN+rVV10 single point with Bader charges (14 atoms, 120 k-points): 16 s on 16 vCPUs (AMD EPYC)."]}}